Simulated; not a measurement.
{"material": "amorphous SiO₂/largely crystalline HfO₂ with an oxide layer of 75% Sc and 25% C", "family": "dipole layers between amorphous silica and largely crystalline hafnia", "design": {"dopant": "Sc", "codopant": "C", "share": 25}, "added_cations_1e14_per_cm2": {"C": 1.81, "Sc": 5.44}, "method": "Learned potentials made this structure. NEP89 quenched the two films, and PET-MAD relaxed them, and then, with every mass set to 25 u, melted the middle of the stack at 5000 K, held it at 3200 K for 4.5 ps, cooled it to 1400 K in 9 ps and then to 100 K, and relaxed it. r²SCAN at 500 eV (PAW, Γ point, dipole correction) then relaxed it for up to 12 steps, towards 0.12 eV/Å. Atoms tagged 0 stayed where the potentials put them, and those tagged 2 moved as one body. The undoped stacks' and crystalline oxides' values were calculated beforehand in the DFT code, with the same PAW files. A threshold shift is the vacuum step of a blank, which is the same stack with a layer of HfO₂, less this stack's. In trials with C alone, no chain of bonds joined the silica to the hafnia in 12 of 16 cells. The shift of such a cell is that of two separate faces with the oxide between them, and not of a bonded gate stack. About half of the carbon was free CO₂.", "check_against_measurements": "This method missed its check: for six elements, differences between mean shifts were 0.32 V off, where 0.25 was allowed and predicting no change gives 0.44. That supports a large change's direction, and not its size. The other quantities are unchecked. No measured shift was compared for C. Measured with Sc alone, in other stacks: −0.05 V for a whole film of its oxide, with fixed charge taken out (Adachi et al., ECS Transactions 11(4), 157, 2007).", "limits": "There is no silicon channel, gate metal or fixed charge, and the layer was put at the interface by hand. The potentials have no explicit long-range electrostatics. PET-MAD's energies favour large dipoles more than r²SCAN's do, so it probably exaggerates differences between layers. The slab's free faces can set its gap. The melt's height is fixed by an assumed volume for each oxide, which the added thickness mostly repeats.", "note": "This is one small glass. Its step scatters from glass to glass by 0.6 to 1.2 V, depending on the layer, so only the mean of many is a prediction. A state's shares are as the DFT code divides it among the atoms, and another division would give other shares.", "zero_of_the_shifts": "The blank only adds HfO₂ to HfO₂, which should shift nothing, yet its vacuum step lies 0.26 ± 0.05 V from that of the stack with no layer, for an unknown cause. So the zero of these shifts is unsure by about that much, and those from the blank were mostly more negative than the measured ones. This layer's mean shift is negative from the blank and positive from the stack with no layer, so the calculation doesn't show which way it moves a threshold.", "threshold_shift_of_all_cells_V": {"mean": -0.112, "standard_error": 0.085, "cells": 128, "mean_from_the_stack_with_no_layer": 0.152}, "r2SCAN": {"vacuum_step_hafnia_less_silica_eV": -3.313, "slab_gap_eV": 3.054, "highest_filled_state_shares": {"Si": 0.03, "O": 0.96, "Hf": 0.0, "Sc": 0.01, "C": 0.0}, "lowest_empty_state_shares": {"Si": 0.0, "O": 0.4, "Hf": 0.59, "Sc": 0.01, "C": 0.0}, "threshold_shift_V": 1.447, "largest_force_left_eV_per_angstrom": 0.07, "dopants": {"C": {"effective_coordination_number": 2.94, "oxygen_bond_angstrom": 1.284, "share_of_its_oxygens_on_Si": 0.0, "share_of_its_oxygens_on_Hf": 0.67}, "Sc": {"effective_coordination_number": 4.92, "oxygen_bond_angstrom": 2.066, "share_of_its_oxygens_on_Si": 0.6, "share_of_its_oxygens_on_Hf": 0.43}}, "Si_O_Si_bridges": 37, "oxygens_on_one_Si": 23, "O_O_bonds": 0}, "structure_from_the_learned_potentials": {"cell_angstrom": [10.5, 10.5, 29.0], "elements": "Si O O O O Si O Si O O O O O O O O Si O O O O Si Si O Si Si Si Si O O O O O O O O O Si O O O Si Si O O O Si O Si Si Si Si O O Si O O O O O O O Si Si O O Si Si O Si O O O O O O O Hf O O O O O O Hf Hf Hf Hf Hf Hf Hf O O Hf Hf Hf Hf Hf Hf Hf Hf Hf Hf O O O O O Hf O O O Hf O O Hf O O O O O O O O O O O O O Hf O O Hf O O O O O Hf O O O O O O Sc Sc C Sc O O O O O O O O C Sc Sc O O O O Sc", "tags": "000001100110010111111111100010001000000110111110011101001001010011111110221112121112121112222121111112212212211121221112221222122211222211122112111111111111111111111", "positions_angstrom": [[9.438, 1.567, 7.314], [3.667, 6.087, 7.473], [10.252, 8.343, 5.693], [7.912, 2.169, 7.466], [0.241, 3.894, 8.595], [0.821, 9.297, 10.74], [7.183, 3.198, 18.293], [0.986, 3.529, 7.221], [6.335, 0.138, 7.228], [6.635, 5.584, 11.74], [5.845, 0.135, 11.129], [3.45, 8.221, 8.996], [4.907, 9.695, 5.336], [0.414, 2.009, 11.119], [9.073, 8.654, 8.192], [2.418, 3.825, 11.836], [2.524, 5.403, 11.278], [4.99, 2.627, 11.829], [1.565, 5.586, 9.995], [0.704, 0.03, 15.469], [4.98, 6.922, 16.333], [5.412, 6.472, 11.081], [8.524, 3.067, 14.583], [4.077, 5.55, 11.049], [10.482, 5.129, 9.632], [6.342, 1.71, 7.583], [2.511, 9.424, 8.406], [1.383, 8.343, 5.896], [10.352, 9.103, 17.868], [2.467, 2.821, 7.344], [5.47, 8.047, 7.276], [5.261, 2.635, 6.767], [7.623, 4.338, 13.982], [9.355, 0.16, 6.533], [1.267, 4.969, 6.547], [10.402, 2.577, 6.458], [9.43, 6.233, 8.933], [3.481, 10.419, 5.748], [10.253, 1.352, 8.707], [1.748, 10.053, 9.656], [5.542, 6.737, 9.472], [2.72, 5.62, 6.226], [10.169, 10.319, 16.663], [9.9, 4.614, 11.029], [5.814, 1.898, 9.129], [5.206, 7.681, 12.136], [3.345, 2.374, 11.862], [7.583, 8.795, 5.948], [6.082, 9.27, 6.413], [5.177, 1.484, 10.57], [4.791, 10.234, 16.464], [9.218, 7.743, 9.519], [2.229, 6.995, 5.463], [1.641, 9.094, 12.122], [9.071, 9.065, 6.604], [2.196, 9.582, 5.178], [3.623, 1.049, 18.256], [1.453, 8.596, 7.502], [3.56, 4.339, 5.56], [8.056, 8.223, 10.515], [3.37, 10.364, 7.388], [0.204, 7.914, 10.231], [4.518, 7.212, 8.285], [3.714, 2.834, 6.247], [10.0, 10.193, 10.949], [8.971, 6.374, 12.932], [1.803, 7.84, 13.182], [7.519, 5.719, 13.071], [2.654, 1.606, 13.095], [9.81, 1.225, 10.289], [3.49, 1.483, 10.475], [3.457, 1.497, 5.317], [0.256, 9.864, 21.796], [3.76, 2.09, 22.004], [5.683, 0.735, 19.711], [8.804, 0.814, 19.42], [7.161, 6.169, 17.885], [7.259, 0.618, 23.385], [5.41, 3.454, 20.162], [7.254, 9.863, 21.798], [8.587, 3.56, 16.176], [9.024, 6.665, 16.148], [0.46, 0.938, 17.951], [5.506, 7.024, 23.816], [5.547, 7.451, 18.32], [3.758, 0.616, 23.383], [0.309, 10.055, 19.669], [7.495, 0.027, 15.252], [3.717, 10.046, 19.662], [2.007, 8.455, 22.28], [9.008, 3.208, 22.3], [9.005, 4.582, 23.769], [2.008, 1.768, 23.82], [9.072, 2.421, 18.072], [5.507, 8.454, 22.28], [7.33, 10.01, 19.75], [8.94, 7.497, 17.99], [5.362, 2.238, 18.415], [9.037, 7.805, 14.34], [3.851, 4.812, 19.769], [1.998, 2.217, 18.61], [7.256, 5.874, 23.395], [3.756, 5.875, 23.394], [4.27, 5.839, 14.568], [9.006, 7.023, 23.815], [5.506, 9.829, 23.747], [5.474, 5.984, 19.716], [2.005, 4.582, 23.769], [5.508, 3.206, 22.301], [0.32, 3.536, 18.161], [7.252, 8.677, 18.185], [9.069, 8.773, 20.136], [0.256, 5.874, 23.393], [2.021, 8.859, 19.992], [3.755, 4.614, 21.815], [0.258, 0.618, 23.383], [5.965, 0.855, 16.866], [5.729, 9.407, 15.338], [4.454, 9.215, 17.751], [0.256, 4.616, 21.814], [5.507, 4.582, 23.769], [7.257, 4.616, 21.814], [2.004, 6.039, 20.077], [0.257, 2.092, 22.005], [9.01, 9.827, 23.748], [2.006, 7.024, 23.814], [1.996, 3.528, 20.174], [3.757, 7.338, 21.998], [0.256, 7.337, 21.997], [9.007, 8.453, 22.28], [9.07, 3.532, 20.094], [8.875, 0.93, 16.676], [2.009, 3.206, 22.3], [9.008, 1.766, 23.822], [7.257, 7.337, 21.997], [7.259, 2.092, 22.006], [1.924, 0.846, 20.063], [9.961, 2.993, 13.952], [0.155, 4.826, 19.729], [5.51, 1.767, 23.822], [2.008, 9.829, 23.748], [5.442, 4.737, 16.135], [8.967, 9.238, 15.918], [3.752, 9.863, 21.795], [0.464, 7.874, 14.07], [4.978, 7.793, 14.064], [7.478, 5.286, 16.045], [2.066, 6.473, 18.828], [7.676, 9.993, 11.387], [7.618, 1.752, 14.376], [7.979, 9.444, 13.549], [2.038, 6.398, 12.487], [6.937, 6.706, 14.319], [5.395, 8.676, 20.099], [8.25, 1.304, 10.619], [9.117, 6.059, 19.416], [0.987, 6.494, 18.188], [4.854, 5.772, 15.68], [2.271, 0.062, 14.277], [0.332, 3.465, 12.276], [3.697, 3.537, 18.204], [3.56, 0.336, 15.684], [3.028, 8.476, 14.06], [3.262, 6.567, 18.372], [7.27, 4.795, 19.663]]}, "structure_after_r2SCAN": {"cell_angstrom": [10.5, 10.5, 29.0], "elements": "Si O O O O Si O Si O O O O O O O O Si O O O O Si Si O Si Si Si Si O O O O O O O O O Si O O O Si Si O O O Si O Si Si Si Si O O Si O O O O O O O Si Si O O Si Si O Si O O O O O O O Hf O O O O O O Hf Hf Hf Hf Hf Hf Hf O O Hf Hf Hf Hf Hf Hf Hf Hf Hf Hf O O O O O Hf O O O Hf O O Hf O O O O O O O O O O O O O Hf O O Hf O O O O O Hf O O O O O O Sc Sc C Sc O O O O O O O O C Sc Sc O O O O Sc", "tags": "000001100110010111111111100010001000000110111110011101001001010011111110221112121112121112222121111112212212211121221112221222122211222211122112111111111111111111111", "positions_angstrom": [[9.438, 1.567, 7.314], [3.667, 6.087, 7.473], [10.252, 8.343, 5.693], [7.912, 2.169, 7.466], [0.241, 3.894, 8.595], [0.752, 9.34, 10.69], [7.051, 3.382, 17.973], [0.986, 3.529, 7.221], [6.335, 0.138, 7.228], [6.629, 5.568, 11.566], [5.777, 0.162, 11.132], [3.45, 8.221, 8.996], [4.907, 9.695, 5.336], [0.383, 1.972, 11.121], [9.073, 8.654, 8.192], [2.438, 3.922, 11.636], [2.516, 5.501, 11.104], [4.971, 2.681, 11.773], [1.593, 5.696, 9.811], [0.541, 0.091, 15.111], [4.873, 6.975, 16.024], [5.435, 6.497, 10.952], [8.497, 3.1, 14.346], [4.072, 5.634, 10.924], [10.518, 5.158, 9.588], [6.342, 1.71, 7.583], [2.511, 9.424, 8.406], [1.383, 8.343, 5.896], [10.301, 9.265, 17.575], [2.467, 2.821, 7.344], [5.47, 8.047, 7.276], [5.261, 2.635, 6.767], [7.667, 4.395, 13.742], [9.355, 0.16, 6.533], [1.267, 4.969, 6.547], [10.402, 2.577, 6.458], [9.43, 6.233, 8.933], [3.481, 10.419, 5.748], [10.253, 1.352, 8.707], [1.742, 10.059, 9.655], [5.614, 6.725, 9.372], [2.72, 5.62, 6.226], [10.067, 10.441, 16.359], [10.075, 4.657, 11.048], [5.832, 1.919, 9.125], [5.252, 7.73, 11.976], [3.331, 2.482, 11.723], [7.583, 8.795, 5.948], [6.082, 9.27, 6.413], [5.164, 1.518, 10.535], [4.665, 10.386, 16.112], [9.194, 7.734, 9.505], [2.229, 6.995, 5.463], [1.527, 9.21, 12.128], [9.071, 9.065, 6.604], [2.196, 9.582, 5.178], [3.487, 1.25, 17.902], [1.453, 8.596, 7.502], [3.56, 4.339, 5.56], [8.006, 8.197, 10.479], [3.37, 10.364, 7.388], [0.166, 7.924, 10.261], [4.518, 7.212, 8.285], [3.714, 2.834, 6.247], [9.912, 10.206, 10.87], [8.952, 6.479, 12.71], [1.784, 7.872, 13.09], [7.531, 5.773, 12.856], [2.517, 1.801, 12.941], [9.758, 1.261, 10.259], [3.481, 1.532, 10.391], [3.457, 1.497, 5.317], [0.105, 10.106, 21.416], [3.61, 2.332, 21.624], [5.559, 0.961, 19.321], [8.704, 0.999, 19.104], [7.043, 6.368, 17.555], [7.108, 0.86, 23.004], [5.235, 3.671, 19.781], [7.104, 10.106, 21.417], [8.475, 3.617, 15.93], [8.972, 6.709, 15.893], [0.347, 1.117, 17.565], [5.356, 7.267, 23.435], [5.43, 7.641, 17.955], [3.608, 0.859, 23.003], [0.171, 10.288, 19.317], [7.408, 0.096, 14.972], [3.583, 10.25, 19.281], [1.856, 8.698, 21.9], [8.857, 3.451, 21.92], [8.855, 4.825, 23.389], [1.858, 2.01, 23.44], [8.951, 2.588, 17.727], [5.357, 8.697, 21.9], [7.186, 10.222, 19.372], [8.821, 7.705, 17.631], [5.219, 2.454, 18.006], [9.043, 7.859, 14.126], [3.688, 5.022, 19.378], [1.864, 2.428, 18.23], [7.106, 6.117, 23.014], [3.606, 6.117, 23.014], [4.212, 5.832, 14.28], [8.856, 7.266, 23.435], [5.355, 10.071, 23.367], [5.316, 6.194, 19.346], [1.854, 4.825, 23.389], [5.358, 3.449, 21.921], [0.177, 3.714, 17.808], [7.109, 8.885, 17.824], [8.915, 8.98, 19.778], [0.106, 6.116, 23.013], [1.892, 9.079, 19.652], [3.605, 4.857, 21.435], [0.107, 0.86, 23.003], [5.821, 1.019, 16.518], [5.625, 9.508, 15.062], [4.308, 9.388, 17.406], [0.106, 4.858, 21.434], [5.356, 4.825, 23.388], [7.107, 4.859, 21.434], [1.842, 6.269, 19.713], [0.107, 2.335, 21.624], [8.859, 10.07, 23.368], [1.855, 7.266, 23.433], [1.859, 3.757, 19.797], [3.607, 7.58, 21.618], [0.106, 7.58, 21.616], [8.857, 8.696, 21.9], [8.934, 3.741, 19.736], [8.74, 1.005, 16.396], [1.858, 3.449, 21.92], [8.858, 2.009, 23.442], [7.106, 7.58, 21.617], [7.109, 2.335, 21.626], [1.774, 1.083, 19.698], [9.996, 2.999, 13.896], [0.011, 5.036, 19.346], [5.36, 2.009, 23.442], [1.858, 10.072, 23.368], [5.368, 4.785, 15.902], [8.842, 9.271, 15.732], [3.602, 10.105, 21.415], [0.481, 7.819, 14.021], [4.949, 7.847, 13.871], [7.4, 5.376, 15.768], [1.9, 6.677, 18.453], [7.628, 10.016, 11.252], [7.569, 1.811, 14.092], [7.962, 9.489, 13.35], [2.025, 6.483, 12.32], [6.906, 6.719, 14.119], [5.263, 8.899, 19.744], [8.203, 1.365, 10.579], [8.973, 6.262, 19.087], [0.816, 6.657, 17.812], [4.767, 5.794, 15.4], [2.14, 0.137, 13.944], [0.466, 3.434, 12.258], [3.536, 3.742, 17.821], [3.424, 0.471, 15.348], [3.025, 8.519, 13.917], [3.088, 6.764, 17.983], [7.128, 5.009, 19.283]]}, "run_times": ["melt and quench of 2 cells with the learned potential PET-MAD, 64 runs (165 atoms): 2,082 to 5,912 s each on 4 vCPUs (AMD EPYC, Intel Xeon).", "r²SCAN relaxation, 128 runs (165 atoms): 123 to 1,053 s each on 16 vCPUs (AMD EPYC, Intel Xeon).", "HSE06 single point, 4 runs (165 atoms): 531 to 640 s each on 16 vCPUs (AMD EPYC, Intel Xeon)."]}